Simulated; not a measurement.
{"formula": "SrMgZnF6", "space_group": "P-31c", "property": "point defect", "of": {"defect": "Sr vacancy"}, "method": {"name": "r²SCAN supercell at one k-point, searched from several starting structures in PBEsol, corrected for its size, and set against HSE06's band edges", "program": "VASP 6.6.1, with our DFT code for the band edges and the permittivity, and pydefect 0.10.1 for the correction", "known_error": "This sort of defect wasn't checked systematically, but donors' levels deeper than 0.1 eV were 0.4 eV from measured ones on average, and anion vacancies' 0.6 eV, and localised holes were up to 0.8 eV too deep; formation energies were 0.5 eV off for Schottky and Frenkel pairs, nearly all in halides, and a like calculation of neutral oxygen vacancies was 0.8 eV off."}, "notes": ["Charges from +2 to −2 were calculated, in a supercell of 72 atoms whose images lie 10.4 Å apart. There, at one mean-value k-point, away from Γ, VASP relaxed 21 defect structures with PBEsol, and then, with r²SCAN, the best at each charge that the defect held. A relaxation stops, often at its first step in the second functional, once it is predicted to gain under 4 meV more in the first or 8 meV in the second, and that gain is counted. One that runs out of steps may have up to 50 meV left. The size correction (after Kumagai and Oba) uses a static permittivity of 6.3 to 7.4 by axis.", "The remaining notes are on the crystal's structure and ground state.", "The gap of a halide in r²SCAN is typically 25 to 35% too narrow, by our tests."], "caution": "Some of these results are doubtful; see the notes after them.", "values": {"host_band_gap_eV": 7.86, "stable_charges": [0, -1, -2], "further_charges_may_be_stable": true, "transition_levels": [{"charges": "0/-1", "above_valence_band_eV": null, "below_conduction_band_eV": null}, {"charges": "-1/-2", "above_valence_band_eV": 3.0, "below_conduction_band_eV": 4.86, "kind": "hole localised at the defect"}], "formation_energy_with_fermi_level_at_valence_band_top_eV": {"0": null, "-1": 4.87, "-2": 7.87}, "formation_energy_with_fermi_level_in_mid_gap_eV": 0.01, "growth_for_these_energies": {"favours_the_defect": "most", "chemical_potentials_from_elements_at_0_K_eV": {"Sr": -10.54}, "in_equilibrium_with": ["the phases into which the crystal would decompose, in its place", "F₂ gas at 1000 K and 1 bar", "solid SrF₂ from the Materials Project"]}, "opposite_growth": {"chemical_potentials_from_elements_at_0_K_eV": {"Sr": -4.95}, "in_equilibrium_with": ["the phases into which the crystal would decompose, in its place", "elemental Zn", "solid SrF₂ from the Materials Project", "solid ZnF₂ from the Materials Project"], "adds_to_formation_energy_eV": 5.59}, "unpaired_electrons": {"-1": 1, "-2": 0}, "capture_of_a_carrier": {"charge_before": -1, "captures": "electron", "zero_phonon_line_eV": 4.86, "relaxation_energy_eV": 1.69, "mean_phonon_energy_meV": 62, "huang_rhys_factor": 27.3, "classical_barrier_to_nonradiative_capture_eV": 1.48, "emission_peak_if_radiative_eV": 3.17, "emission_width_at_300_K_eV": 0.84}}, "structure": {"cell": {"a": 5.268, "c": 10.397}, "sites": [["Sr", "2b", 0, 0, 0], ["Mg", "2c", "1/3", "2/3", 0.25], ["Zn", "2d", "2/3", "1/3", 0.25], ["F", "12i", 0.0065, 0.3696, 0.1439]], "relaxed_in": "r²SCAN", "starting_structure": "a calculated one from the Alexandria database"}, "ground_state": {"method": "r²SCAN", "program": "our DFT code", "energy_above_hull_meV_per_atom": 17, "magnetic_order": "none"}, "notes_on_the_results": {"notes": ["Aligned by the mean electrostatic potential, HSE06's valence-band top lies 1.34 eV below r²SCAN's, and its conduction-band bottom 0.42 eV above r²SCAN's, whose gap is 6.10 eV with the supercell's settings. Unless it is said below, a deep level stays put while those edges move, so its depth changes by that edge's shift.", "The level (0/−1) isn't given: a further hole may well be held like the one before it, but this method can't show how deeply. At the level (−1/−2) the hole is localised on a single Zn (one with 6 F neighbours). Its energy is taken from the orbital that it empties, in the distorted cell with that orbital filled, since r²SCAN would spread it out, and moves with the valence-band top from r²SCAN to HSE06. It isn't known whether the defect can turn positive.", "At a charge of −2, its 6 nearest F (at first 2.44 Å away) move about 0.15 Å outwards. At a charge of −1 the defect has the localised hole. 58% of its orbital is on one Zn, with 34% in all on three F nearby. The Zn's 6 bonds to F, of 1.92 to 2.10 Å, shorten by between 0.06 and 0.20 Å.", "These energies put the crystal 17 meV per atom above its competing phases of other formulas, which is within the functional's error, so it is taken as level with them, which narrows the chemical potentials' range or fixes them.", "At a charge of −1 the defect can capture an electron from the conduction-band bottom, which frees 4.86 eV. The atoms then move, by 3.3 amu^½ Å in mass-weighted distance, and give 1.69 eV to phonons, so the emission peaks at 3.17 eV. Of that relaxation, 0.58 eV is the correction for the cell's size, mostly for the ions' polarisation beyond it. The motion and its forces are only those within the cell. By the forces that set off that motion, the phonons' mean energy is 62 meV, and so the Huang–Rhys factor is 27. That makes the band 0.76 eV wide at half its height in the cold, and 0.84 eV at 300 K. The two states' parabolas cross 1.5 eV up, which is the classical barrier to capture without light. Any error in HSE06's gap passes into these energies. Stiff modes rule the phonons' mean energy, so the Huang–Rhys factor is a lower bound. The electron is taken from its band's edge, though by this method it first traps itself in this crystal, by 0.58 eV, which would lower the zero-phonon line by as much. In our tests in GaN, this method's emission peaks were 0.15 to 0.9 eV too low.", "At a charge of +2 and 0 at least one starting structure didn't settle, or rearranged the whole cell, and is left out. At a charge of 0 or above, the vacancy's holes can bond the anions around it in many ways. So further starting structures brought those anions together, or moved one towards the empty site. The most promising new structures, if any, were also relaxed in r²SCAN, and count where it finds them clearly lower. A still lower one isn't ruled out.", "These further numbers aren't settled. A state at a charge of +2 isn't counted, since this method can't put a further, loosely held hole on the same footing as the trapped first one. If it is counted, then by r²SCAN's own states, at +2, +1, 0, −1 and −2, without the trapped one, (+2/0) lies 0.83 eV above the valence-band top, (0/−2) lies 1.17 eV above the valence-band top and the metastable (0/−1) lies 1.46 eV above the valence-band top. A carrier in a wide orbital is counted from its band edge there, and moves with it from r²SCAN to HSE06. The energy of so spread a hole depends on the cell. At its one k-point, the perfect crystal's highest filled level lies 0.04 eV below the valence-band top.", "By this method a hole also traps itself in the perfect crystal, by 1.64 eV, so no more than the rest of its depth binds it to the defect.", "These numbers aren't settled, and are only for information. With the Fermi level at the valence-band top, the formation energy came out at 4.62 eV or less at a charge of 0. A bound isn't a run's energy, but that of the next charge with a weakly bound carrier added.", "F₂ is taken as no richer than at 1000 K and 1 bar, and all else is at 0 K. With the Fermi level less than 3.93 eV below the conduction-band bottom its energy is below zero, so it would form until it had pushed the Fermi level back.", "The size correction reaches 1.6 eV, so the energy at a charge of −2 is less sure. HSE06 often makes so wide a gap too narrow, by a few tenths of an eV or, in the widest, by over 2 eV, so levels may lie further from one edge or both than is given, and one just inside the true gap may be missed. The edges' error also passes into the formation energies of charged states, and of those with a shallow or localised carrier."]}, "run_times": {"this_property": ["Our DFT code, r²SCAN single point (18 atoms, 48 k-points): 7 s on 4 vCPUs (Intel Xeon).", "Our DFT code, HSE06 single point with band energies (18 atoms, 32 k-points, bands at 1 k-point): 26 s on 16 vCPUs (AMD EPYC).", "Our DFT code, r²SCAN single point with band energies (18 atoms, 75 k-points, bands at 4 k-points): 9 s on 4 vCPUs (Intel Xeon).", "Our DFT code, r²SCAN DFPT Γ-point phonons, permittivity and Born charges with their ground state (18 atoms, 48 k-points, further k-points of its own for the field's response): 34 s on 16 vCPUs (AMD EPYC).", "pydefect, finite-size charge corrections, 25 runs: 2 to 4 s each on 4 vCPUs, summing to 60 s.", "Its runs, timed or not, include those on the perfect crystal, and any on an element, but not those behind its hull of competing phases."]}}